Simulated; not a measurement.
{"formula": "ZrPtGa", "space_group": "P-62m", "property": "orbital make-up of the electronic states", "method": {"name": "r²SCAN, with Löwdin's projections of the states", "program": "our DFT code", "known_error": "In our tests on 61 crystals, our DFT code and VASP agreed within 0.05 eV on a centre and 1 point on a share nine times in ten, but another choice of orbitals often changes a share by 10 to 60% of itself, and typically moves a centre by 0.1 eV, or by 0.3 for an early metal's d and 0.7 for a metal's p."}, "notes": ["Our DFT code projects the states on free atoms' orbitals, made orthogonal by Löwdin's method, and our own script averages over energy, so counts and shares are approximate.", "A shell's centre is the mean energy of the middle 80% of its filled states, over all its element's atoms, and its marks are the means around their 10% and 90% points. Its count includes its share of the bonds, so a formally empty shell has one too.", "Energies are from the Fermi level, and states are counted down to −12 eV, or −17 for Zr 4d, Ga 4s and Ga 4p. A shell may have gaps between its marks, so its centre is a mean and needn't be a level. Weight in a distant band can pull a mark far out, and the centre too.", "Densities of states are of both spins, and are converged to about 5%, except beside narrow peaks and in dips. Those at the Fermi level are averaged over about 0.1 eV, so beside a steep edge they take in its tail.", "The rest of the states lies in shells that aren't named, such as most elements' outer s, or in no orbital, as between the atoms. Most metals' empty p shells aren't projected on, so their neighbours' counts and shares take in part of that weight.", "These states are calculated without spin–orbit coupling, which would split Pt 5d.", "The remaining notes are on the crystal's structure and ground state.", "A real form can lie above another if it is made at high pressure or temperature. DFT can also misrank two forms, as r²SCAN puts rutile above anatase, and hcp Co above bcc."], "structure": {"cell": {"a": 7.128, "c": 3.599}, "sites": [["Zr", "3f", 0.3964, 0, 0], ["Pt", "1a", 0, 0, 0], ["Pt", "2d", "1/3", "2/3", 0.5], ["Ga", "3g", 0.7358, 0, 0.5]], "relaxed_in": "r²SCAN", "starting_structure": "a calculated one from the Materials Project"}, "values": {"filled_shells": {"Zr 4d": {"electrons_per_atom": 2.9, "centre_eV": -2.92, "lower_mark_eV": -6.3, "upper_mark_eV": -0.5}, "Pt 5d": {"electrons_per_atom": 8.8, "centre_eV": -4.34, "lower_mark_eV": -5.6, "upper_mark_eV": -2.7}, "Ga 4s": {"electrons_per_atom": 1.2, "centre_eV": -7.24, "lower_mark_eV": -9.4, "upper_mark_eV": -2.5}, "Ga 4p": {"electrons_per_atom": 2.4, "centre_eV": -3.37, "lower_mark_eV": -6.8, "upper_mark_eV": -0.7}}, "states_at_the_fermi_level_per_eV_per_atom": 0.21, "mean_states_per_eV_per_atom_in_ranges_from_the_fermi_level": {"−1.5 to 0 eV": 0.53, "−0.3 to 0 eV": 0.25, "0 to 0.3 eV": 0.26, "0 to 1.5 eV": 0.61}, "shares_at_the_fermi_level_percent": {"Zr 4d": 54, "Ga 4p": 17, "Pt 5d": 15, "Ga 4s": 2, "the rest": 12}, "states_at_the_fermi_level_per_eV_per_atom_of_its_element": {"Zr 4d": 0.35, "Pt 5d": 0.096, "Ga 4s": 0.01, "Ga 4p": 0.11}}, "ground_state": {"method": "r²SCAN", "program": "our DFT code", "energy_above_hull_meV_per_atom": 9, "magnetic_order": "none"}, "notes_on_the_results": {"notes": ["Within 1.5 eV of the Fermi level the density of states, per eV and atom and averaged over about 0.1 eV, is highest (1.06) at +1.10 eV. It stays above half of that from +0.43 to +1.33 eV. Within 1.5 eV of the Fermi level it is lowest (0.21) at −0.10 eV.", "The remaining notes are on the crystal's structure and ground state.", "The crystal lies 9 meV per atom above another structure of this formula, one from the Materials Project in space group P-62c."]}, "run_times": {"this_property": ["Our DFT code, r²SCAN single point with density of states (9 atoms, 360 k-points, 2,178-point k-mesh for the density of states): 18 s on 16 vCPUs (AMD EPYC)."]}}